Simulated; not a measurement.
{"formula": "PrCuPb", "space_group": "P6_3/mmc", "property": "surface energy and work function", "of": {"face": "(1 0 -1 0)", "termination": "half a plane of Pr, with CuPb at 1.33 Å beneath it as cut"}, "method": {"name": "r²SCAN on a slab", "program": "our DFT code", "known_error": "In our r²SCAN tests, work functions were 0.2 eV too low on average and up to 0.7 (37 faces of 16 crystals), and five elements' mean surface energies within 21% of measurement; compounds' are untested."}, "notes": ["The surface stress is rough: in our test on one face of a metal, it went from 0.8 to 1.9 N/m with the mesh and the thickness.", "The cut leaves half of one plane on each side, and a face that ends in a whole plane can have very different values.", "The cut breaks 16.1 Pr–Cu (3.35 Å), 16.1 Pr–Pb (3.35 Å) and 5.4 Cu–Pb (2.67 Å) bonds per nm², for the two new faces together.", "The slab is bare and stoichiometric. A learned potential (PET-OMat) chose its cut and starting positions, from which r²SCAN relaxed it, with its middle held. A reconstruction may have been missed, and no other thickness was tried.", "The values leave out spin–orbit coupling.", "The remaining notes are on the crystal's structure and ground state.", "A real form can lie above another if it is made at high pressure or temperature. DFT can also misrank two forms, as r²SCAN puts rutile above anatase, and hcp Co above bcc.", "Pr is calculated as trivalent, with its 4f electrons held in the core, so their moment and levels are left out. Its PAW file is pslibrary's, regenerated with an added f projector that was set by agreement with VASP.", "The ground state's values with spin–orbit coupling are our DFT code's without it, plus the changes that VASP finds in r²SCAN, since our DFT code can't add it with our PAW files that hold 4f electrons in the core."], "caution": "Some of these results are doubtful; see the notes after them.", "structure": {"cell": {"a": 4.617, "c": 8.095}, "sites": [["Pr", "2a", 0, 0, 0], ["Cu", "2c", "1/3", "2/3", 0.25], ["Pb", "2d", "1/3", "2/3", 0.75]], "relaxed_in": "r²SCAN", "starting_structure": "a calculated one from the Materials Project", "slab": {"atoms": 24, "thickness_A": 16.0, "surface_cell": {"a": 4.62, "b": 8.09, "gamma": 90.0}}}, "values": {"surface_energy_J_per_m2": 1.19, "work_function_eV": 2.24, "tensile_surface_stress_averaged_over_directions_N_per_m": 0.0, "outer_atoms_move_out_from_slab_middle_A": {"Pr": -0.33}}, "ground_state": {"method": "r²SCAN", "program": "our DFT code", "energy_above_hull_meV_per_atom": 46, "magnetic_order_without_4f_moments": "none"}, "notes_on_the_results": {"notes": ["Relaxed in a learned potential, the crystal itself gains a little by distorting, which may have lowered this surface energy by up to 0.08 J/m².", "The remaining notes are on the crystal's structure and ground state.", "The crystal lies 46 meV per atom above another structure of this formula, one from Alexandria in space group F-43m."]}, "run_times": {"this_property": ["The learned potential PET-OMat, first guess at the structure, which DFT may not use (6 atoms): 7 s on 4 vCPUs (AMD EPYC).", "The learned potential PET-OMat, screening and relaxations of candidate slabs, 4 runs (at most 112 atoms): from 25 s (1 face) to 3.6 min (13 faces) on 16 vCPUs (AMD EPYC), summing to 6.9 min.", "Our DFT code, r²SCAN relaxation in a fixed cell, 3 runs (cell with vacuum, 6 steps): from 64 s (24 atoms, 40 k-points) to 77 s (42 atoms, 15 k-points) on 16 vCPUs (Intel Xeon), summing to 3.5 min.", "Our DFT code, r²SCAN single point, 5 runs: from 32 s (12 atoms, 756 k-points) to 77 s (42 atoms, 35 k-points, cell with vacuum) on 16 vCPUs (Intel Xeon), summing to 4.8 min.", "Our DFT code, r²SCAN single point (6 atoms, 1,428 k-points): 85 s on 4 vCPUs (Intel Xeon).", "Together these used 4.2 vCPU-hours.", "These runs were for 3 cuts of its faces together."]}}